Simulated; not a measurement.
{"formula": "V5Ge3C", "space_group": "P6_3/mcm", "property": "altermagnetism and spin splitting", "method": {"name": "r²SCAN", "program": "The DFT code and BoltzTraP2 26.3.1", "known_error": "Its classing of a given order agreed with a second analysis for all 137 antiferromagnets in our tests, and r²SCAN overstated the largest splitting by 40% in the one metal that we set against photoemission (Yang et al., arXiv:2405.12575)."}, "caution": "The crystal's structure or ground state is in some doubt; see the notes after the results.", "values": {"is_altermagnet": true, "largest_spin_moment_within_a_sphere_μB": 0.87, "wave_type": "d", "mean_splitting_in_the_top_1_eV_of_filled_states_eV": 0.038, "mean_splitting_in_the_bottom_1_eV_of_empty_states_eV": 0.035, "largest_splitting_in_those_filled_states_eV": 0.244, "largest_spin_polarisation_of_a_current_percent": null, "is_clearly_below_other_sorts_of_order": false, "best_other_order_less_best_altermagnet_meV_per_magnetic_atom": 2.2}, "structure": {"cell": {"a": 7.216, "c": 5.069}, "sites": [["V", "4d", "1/3", "2/3", 0], ["V", "6g", 0.2252, 0, 0.25], ["Ge", "6g", 0.5942, 0, 0.25], ["C", "2b", 0, 0, 0]], "relaxed_in": "r²SCAN", "starting_structure": "a calculated one from the Open Quantum Materials Database"}, "ground_state": {"method": "r²SCAN", "program": "dft", "energy_above_hull_meV_per_atom": 21, "magnetic_order": "antiferromagnetic"}, "notes_on_the_results": {"notes": ["In the calculated order, spins are opposed in all of the V1–V1 pairs at 2.53 Å. An element's sites are numbered as they come in the structure. The real crystal's pattern can be another.", "It is an altermagnet, of d-wave type. No translation or inversion takes one spin's atoms to the other's, but a twofold screw rotation does. So the two spins' bands are split, with a sign that changes across two surfaces through Γ. Of the orders that were searched, the best that isn't an altermagnet lies 6.8 meV per magnetic atom higher. That compares the best order of each sort on the structure and k-points of the search's rougher runs, and so leaves out what each gains by relaxing. An order that alternates from cell to cell is no altermagnet. For each of the 5 distinct ways to double the cell, the one that is most like this order was also run, with no atom moved from this order's own relaxed structure. The lowest of those, which alternates across the (100) planes, lies within 4 meV per magnetic atom of it, which is too close to rank. Of the others, 2 couldn't be compared, since they turned into an altermagnet as the electrons converged. The energy that is given for the best other order counts the lowest of the doubled cells too.", "The splittings leave out spin–orbit coupling, and are between each band and the same band of the other spin at its k-point. A mean splitting is over a mesh of 1,009 k-points that is skewed to keep off the planes where symmetry allows no splitting. The largest splitting found in the top 1 eV of the filled states is 0.24 eV, between −1.19 and −0.94 eV from the Fermi level, at a point near k = (0.27, 0.21, 0.2). Bands are paired in order of energy, which understates a splitting where they cross. By BoltzTraP2, at 300 K and with one relaxation time for both spins, a current is polarised by 3% at most, which is less than the k-mesh resolves. Here k is in the reciprocal axes of the conventional cell.", "The remaining notes are on the crystal's structure and ground state.", "DFT often gives a metal weak moments that the real one lacks, so this one's may not be real."]}, "run_times": {"this_property": ["r²SCAN single point with band energies (18 atoms, 420 k-points, bands at 504 k-points, spin-polarised): 2.2 min on 16 vCPUs (AMD EPYC).", "BoltzTraP2, band interpolation and Boltzmann transport for one spin (18 atoms, 11 bands, 276 irreducible k-points): 3 s on 16 vCPUs (Intel Xeon).", "r²SCAN single point, 7 runs (spin-polarised): from 64 s to 8.9 min (both of those: 36 atoms, 144 k-points) on 16 vCPUs, summing to 25 min.", "Together these used 7.4 vCPU-hours."]}}